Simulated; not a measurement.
{"formula": "Na3VCl6", "space_group": "C2", "property": "magnetic ground state among collinear orders", "method": {"name": "r²SCAN+U+rVV10 (U = 1 eV on V)", "program": "dft", "known_error": "On oxides and halides with a U in our tests, it told rightly whether a magnet has a net moment or is an antiferromagnet in 158 of 184, missed measured ordered moments by 0.3 μB on average, and gave an order to 10 of 11 that really have none. Its competing phases and elements may have used any of our builds. Put on one zero, their energies agreed within 0.13 meV per atom in nine of ten, but about one magnetic run in fifty ended in another state."}, "notes": ["The moments are spins alone, and a site's is that within a sphere whose radius is about 0.4 of its atom's shortest bond.", "In our tests on five chlorides and bromides, the gap in r²SCAN with a U was up to 1.5 eV too narrow."], "caution": "Some of these results are doubtful; see the notes after them.", "structure": {"cell": {"a": 6.736, "b": 11.388, "c": 6.604, "beta": 110.66}, "sites": [["Na", "2a", 0, 0, 0], ["Na", "2a", 0, 0.3279, 0], ["Na", "2b", 0, 0.8422, 0.5], ["V", "2a", 0, 0.6613, 0], ["Cl", "4c", 0.2232, 0.8103, 0.2266], ["Cl", "4c", 0.2131, 0.6633, 0.7753], ["Cl", "4c", 0.2281, 0.512, 0.2268]], "relaxed_in": "r²SCAN+U+rVV10 (U = 1 eV on V)", "starting_structure": "a calculated one, made by putting other elements into a structure from the Materials Project or the Crystallography Open Database and relaxing it with the learned potential PET-OMat"}, "values": {"magnetic_order": "ferromagnetic", "kind_of_order_is_decided_in_this_method": false, "net_moment_μB_per_formula_unit": 2.0, "magnetisation_T": 0.098, "site_moments_μB": {"V": 1.76}, "list_of_orders": [{"order": "spins opposed in all of the V–V pairs at 6.61 Å and none at 6.74 Å", "energy_meV_per_magnetic_atom": -0.2}, {"order": "spins opposed in 2/3 of the V–V pairs at 6.61 Å and all at 6.74 Å", "energy_meV_per_magnetic_atom": -0.2}, {"order": "spins opposed in 2/3 of the V–V pairs at 6.61 Å and none at 6.74 Å", "energy_meV_per_magnetic_atom": 0.0}, {"order": "spins opposed in 1/3 of the V–V pairs at 6.61 Å and none at 6.74 Å", "energy_meV_per_magnetic_atom": 0.0}, {"order": "parallel spins", "energy_meV_per_magnetic_atom": 0}]}, "ground_state": {"method": "r²SCAN+U+rVV10", "program": "dft", "energy_above_hull_meV_per_atom": 20}, "notes_on_the_results": {"notes": ["By their coarse meshes of k-points, the list's energies can be several meV off.", "The lowest orders that were compared lie within 1 meV per magnetic atom of each other, so in this method the crystal would order only below about 10 K, if at all, unless other pairs of spins couple more strongly.", "Another structure of this formula, one built by analogy in space group P-31c, lies 13 meV per atom below the crystal.", "The magnetic order is undecided, since the lowest states are too close to rank with confidence. One of them has opposed spins and no net moment, and the values are for another.", "No state is clearly lower than this one, of those found from seven collinear starts. The list's distances and energies, per V, are from rougher runs with fewer k-points, on the structure relaxed from parallel spins. With the full k-points, and relaxed only where that promised a gain, the best other state lies 0.2 meV per V lower. That is so slight that parallel spins are shown by convention. The gap depends on the order: in r²SCAN+U+rVV10 and on the same k-points, another state, with opposed spins and no net moment, has a gap that is 0.16 eV wider. The list leaves out further states, from 0.0 up.", "The electrons with a U may settle in several states, and this is the lowest that a search found in this cell."]}}